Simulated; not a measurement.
{"formula": "CsNaFe2Br8", "space_group": "P-1", "property": "magnetic ground state among collinear orders", "method": {"name": "r²SCAN+U+rVV10 (U = 2.5 eV on Fe)", "program": "dft", "known_error": "On oxides and halides with a U in our tests, it told rightly whether a magnet has a net moment or is an antiferromagnet in 158 of 184, missed measured ordered moments by 0.3 μB on average, and gave an order to 10 of 11 that really have none. Its competing phases and elements may have used any of our builds. Put on one zero, their energies agreed within 0.13 meV per atom in nine of ten, but about one magnetic run in fifty ended in another state."}, "notes": ["The moments are spins alone, and a site's is that within a sphere whose radius is about 0.4 of its atom's shortest bond.", "A label such as Br2 counts that element's sites, in the structure's order.", "In our tests on five chlorides and bromides, the gap in r²SCAN with a U was up to 1.5 eV too narrow."], "caution": "Some of these results are doubtful; see the notes after them.", "structure": {"cell": {"a": 6.621, "b": 6.765, "c": 10.234, "alpha": 80.78, "beta": 78.7, "gamma": 70.58}, "sites": [["Cs", "1a", 0, 0, 0], ["Na", "1b", 0, 0, 0.5], ["Fe", "2i", 0.4249, 0.3989, 0.2879], ["Br", "2i", 0.1956, 0.6937, 0.717], ["Br", "2i", 0.2717, 0.2594, 0.492], ["Br", "2i", 0.2922, 0.771, 0.2781], ["Br", "2i", 0.3701, 0.2856, 0.0958]], "relaxed_in": "r²SCAN+U+rVV10 (U = 2.5 eV on Fe)", "starting_structure": "a calculated one from the Alexandria database"}, "values": {"magnetic_order": "antiferromagnetic", "kind_of_order_is_decided_in_this_method": true, "net_moment_μB_per_formula_unit": 0.0, "site_moments_μB": {"Fe": [3.89, -3.89], "Br2": [0.14, -0.14], "Br4": [0.13, -0.13], "Br1": [0.12, -0.12], "Br3": [0.12, -0.12]}, "list_of_orders": [{"order": "the ground state's order (spins opposed in all of the Fe–Fe pairs at 5.13 Å, none at 5.76 Å and half at 6.30 Å)", "energy_meV_per_magnetic_atom": -4.8}, {"order": "spins opposed in all of the Fe–Fe pairs at 5.13 Å, all at 5.76 Å and half at 6.30 Å", "energy_meV_per_magnetic_atom": -4.0}, {"order": "spins opposed in none of the Fe–Fe pairs at 5.13 Å, none at 5.76 Å and half at 6.30 Å", "energy_meV_per_magnetic_atom": -3.6}, {"order": "spins opposed in none of the Fe–Fe pairs at 5.13 Å, all at 5.76 Å and half at 6.30 Å", "energy_meV_per_magnetic_atom": -3.0}, {"order": "parallel spins", "energy_meV_per_magnetic_atom": 0}]}, "ground_state": {"method": "r²SCAN+U+rVV10", "program": "dft", "energy_above_hull_meV_per_atom": 36}, "notes_on_the_results": {"notes": ["By their coarse meshes of k-points, the list's energies can be several meV off.", "The crystal's relaxation began in space group C2/m with 12 atoms in the primitive cell, and didn't keep that symmetry.", "Spins are opposed in all of the Fe–Fe pairs at 5.12 Å and in none at 5.80 Å. The spins form (011) layers 2.1 to 3.5 Å apart, two up and two down.", "This is the lowest state found from 18 collinear starts. The list's distances and energies, per Fe, are from rougher runs with fewer k-points, on the structure relaxed from parallel spins. With the two compared states relaxed and with the full k-points, this state lies 7.3 meV per Fe below parallel spins. The list leaves out further states, from −2.7 up."]}}